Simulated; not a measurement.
{"formula": "V3ZnN", "space_group": "Cmcm", "property": "plasma frequency and Fermi velocity", "method": {"name": "r²SCAN", "program": "The DFT code and BoltzTraP2 26.3.1", "known_error": "In our tests on 28 metals, its plasma frequencies missed the measured ones by 13% in the median and were mostly too high, most of all in the magnets Fe and FeSn, at 1.7 and 2.6 times the measured."}, "notes": ["BoltzTraP2 interpolated the bands from 5553 irreducible k-points. The sums over the Fermi surface are at 300 K, without spin–orbit coupling. The plasma frequency is Drude's, unscreened. All electrons are taken to have one mean free path λ, which isn't calculated. Correlations that make electrons heavier are left out.", "These are the figures of the magnetic order that is given, and can change much with that order."], "caution": "The crystal's structure or ground state is in some doubt; see the notes after the results.", "structure": {"cell": {"a": 2.89, "b": 10.073, "c": 8.073}, "sites": [["V", "4c", 0, 0.0335, 0.25], ["V", "8f", 0, 0.3709, 0.026], ["Zn", "4c", 0, 0.7524, 0.25], ["N", "4a", 0, 0, 0]], "relaxed_in": "r²SCAN", "starting_structure": "a calculated one from the Alexandria database"}, "values": {"plasma_frequency_eV": 2.07, "rms_fermi_velocity_1e5_m_per_s": 2.14, "resistivity_times_mean_free_path_1e-16_ohm_m2": 32.1, "lowest_plasma_frequency_eV": 1.26, "highest_plasma_frequency_eV": 2.44, "resistivity_times_mean_free_path_along_best_axis_1e-16_ohm_m2": 25.6, "resistivity_times_mean_free_path_along_worst_axis_1e-16_ohm_m2": 60.0}, "ground_state": {"method": "r²SCAN", "program": "dft", "energy_above_hull_meV_per_atom": 73, "magnetic_order": "antiferromagnetic"}, "notes_on_the_results": {"notes": ["The plasma frequency is 2.44 eV along b, 2.31 along a and 1.26 along c, with a root mean square of 2.07. On their own k-mesh, these sums have 0.42 states per eV and atom at the Fermi level.", "The resistivity times λ is 25.6 × 10⁻¹⁶ Ω m² along a, 26.5 along b and 60.0 along c, with a harmonic mean of 32.1.", "The remaining notes are on the crystal's structure and ground state.", "DFT often gives a metal weak moments that the real one lacks, so this one's may not be real."]}, "run_times": {"this_property": ["r²SCAN single point with band energies, 15 runs (10 atoms, 800 k-points, spin-polarised): from 27 s (bands at 134 k-points) to 72 s (bands at 1,012 k-points) on 16 vCPUs, summing to 13 min.", "BoltzTraP2, band interpolation and Boltzmann transport, 4 runs (10 atoms, 14 bands): from 5 s (134 irreducible k-points) to 30 s (2,024 irreducible k-points) on 4 vCPUs (AMD EPYC), summing to 47 s.", "BoltzTraP2, band interpolation and Boltzmann transport (10 atoms, 14 bands, 5,553 irreducible k-points): 2.7 min on 32 vCPUs (AMD EPYC).", "Together these used 4.9 vCPU-hours."]}}